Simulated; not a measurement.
{"formula": "Na2LiIrH6", "space_group": "P-3m1", "property": "effective masses", "method": {"name": "r²SCAN without spin–orbit coupling or phonons, as the bare bands' conductivity masses, averaged over each edge's carriers at 300 K", "program": "The DFT code and BoltzTraP2 26.3.1"}, "notes": ["A carrier's mass is the harmonic mean over directions.", "The distance to the next band is the least at one k-point, among the states within 0.1 eV of the edge.", "Spin–orbit coupling on its heavy atoms can change the masses markedly.", "The remaining notes are on the crystal's structure and ground state.", "The gap in r²SCAN is typically 20 to 30% too narrow, by our tests.", "With spin–orbit coupling a gap in r²SCAN is usually too narrow, so it needn't be nearer the real one than the gap without."], "caution": "Some of these results are doubtful; see the notes after them.", "values": {"electron_mass_mₑ": 0.6, "electron_masses_by_direction_mₑ": {"in the ab plane": 0.62, "along c": 0.55}, "electron_density_of_states_mass_mₑ": 1.3, "effective_density_of_conduction_states_at_300_K_per_cm3": 3.8e+19, "conduction_bottom_at": "L", "distance_to_the_next_conduction_band_eV": 1.35, "hole_mass_mₑ": 13, "hole_masses_by_direction_mₑ": {"in the ab plane": 11, "along c": 21}, "hole_density_of_states_mass_mₑ": 27, "effective_density_of_valence_states_at_300_K_per_cm3": 3.6e+21, "valence_top_at": "M", "distance_to_the_next_valence_band_eV": 0.0}, "structure": {"cell": {"a": 5.199, "c": 4.993}, "sites": [["Na", "2d", "1/3", "2/3", 0.357], ["Li", "1a", 0, 0, 0], ["Ir", "1b", 0, 0, 0.5], ["H", "6i", 0.1496, 0.8504, 0.6986]], "relaxed_in": "r²SCAN", "starting_structure": "a calculated one from the Alexandria database"}, "ground_state": {"method": "r²SCAN", "program": "dft", "energy_above_hull_meV_per_atom": 0, "magnetic_order": "none"}, "notes_on_the_results": {"notes": ["With spin–orbit coupling the valence top is at K, so the holes' masses may differ from these."], "on_the_method": {"known_error": "We have no test on bands as narrow as its holes', whose masses depend strongly on the functional, and whose real carriers often hop as small polarons."}}, "run_times": {"this_property": ["r²SCAN single point with band energies, 3 runs (10 atoms, 5×5×5 k-mesh): from 3 s (bands at 1 k-point) to 9 s (bands at 5 k-points) on 4 vCPUs (Intel Xeon), summing to 17 s.", "r²SCAN single point with band energies, 4 runs (10 atoms, 5×5×5 k-mesh): from 4 s (bands at 280 k-points) to 10 s (bands at 320 k-points) on 16 vCPUs, summing to 28 s.", "BoltzTraP2, band interpolation and Boltzmann transport (10 atoms, 6 bands, 508 irreducible k-points): 30 s on 4 vCPUs (Intel Xeon).", "Together these used 11 vCPU-minutes."]}}